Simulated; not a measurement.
{"material": "Cu(111) on Ta₂C(01−12) (anti-CdI₂ structure)", "family": "metal films on conducting carbides and nitrides", "design": {"metal": "Cu(111)", "substrate": "Ta2C(01-12)"}, "interface": "Cu(111) on Ta₂C(01−12) (anti-CdI₂ structure)", "metal_structure": "fcc", "model": "A clean film on a clean face, at 0 K. It is strained to a common cell with at least six of its atoms to a layer, and never to a smaller one or a multiple of that, even where the two lattices match, so it usually meets the face at many different sites. The work of adhesion is the work to part them, or twice the metal's surface energy if that is less. The contact angle follows from it by the Young–Dupré equation.", "method": "r²SCAN+rVV10 with PAW at 450 eV, in the DFT code. The learned potential PET-MAD searched for the face's reconstruction and the film's placing, and DFT relaxed the lowest that it found, with the ceramic's lower half held and the film's outer layers rigid. There is no dipole correction. Each material's crystal and surface energy, and an insulator's band edges, were calculated once beforehand, and aren't among this design's timed runs.", "check_against_measurements": {"summary": "The work of adhesion was compared with published wetting, mostly read at second hand (Samsonov 1980, Xiao 1996, Nicholas 1998, Frage 2002, and others). Nearly all is of liquid drops, whose works were divided by 0.78, the median ratio of the liquids' measured tensions to the calculated surface energies. Only six pairs on these crystals were scored, too few for a verdict. Changes between Ag, Cu, Co and Ni on TiN were 0.89 J/m² off, against 1.68 for predicting none. The one change of substrate was 2.7 J/m² off, against a single doubtful angle for Co on ZrN, so the least change is supported only for a change of metal. On TiN and TiC, Ag, Cu, Co and Sn came out 0.5 to 1.2 J/m² too high. Pairs that reacted in the laboratory or were disputed were left out, though some are allowed here, such as Co on TiC. The angle was not scored, and the height is unchecked. Those six are all on the rock salt structure. Two that were found later, Cu on Mo₂C and Ag on Ti₂SnC, were missed by 0.1 and 0.2 J/m². The second was calculated to wet fully, so its value is just twice silver's surface energy. The other structures are unchecked, as are films of Sb, Bi and compounds.", "properties": {"work of adhesion": {"bar": "missed, with an error in a change of 1.30 J/m² where at most 0.45 was allowed, on 4 independent changes where 8 were needed", "least_change_taken_as_resolved": "1.5 J/m²"}}}, "work_of_adhesion_J_per_m2": 3.44, "work_to_part_J_per_m2": 3.44, "work_to_part_before_sides_relax_J_per_m2": 4.69, "work_to_part_by_PET_MAD_J_per_m2": 2.87, "contact_angle_degrees": 31, "metal_surface_energy_J_per_m2": 1.85, "ceramic_surface_energy_mean_of_both_faces_J_per_m2": 3.46, "first_layer_above_highest_ceramic_atom_angstrom": 1.8, "first_layer_to_nearest_ceramic_atom": {"Cu–Ta": {"least_angstrom": 2.46, "mean_angstrom": 2.67}, "Cu–C": {"least_angstrom": 2.08, "mean_angstrom": 3.1}}, "in_the_top_angstrom_of_a_cell_of_the_bare_face": "2 Ta and 1 C", "area_angstrom2": 67.9, "film_principal_strains": [0.0672, -0.0343], "angle_as_laid_between_film_shortest_in_plane_bond_and_face_shortest_repeat_degrees": 27.6, "k_mesh": [4, 3, 1], "crystals": ["Ta₂C is indexed in P-3m1, with a = 3.103 Å, c = 4.933 Å, as DFT relaxed it. It started from the Crystallography Open Database's entry 8101059, which PET-MAD relaxed first."], "structure_relaxed_by_PET_MAD": {"cell_angstrom": [[0.0, 7.295, 0.0], [-9.308, 0.0, 0.0], [0.0, 0.0, 26.962]], "elements": ["Ta", "Ta", "Ta", "C", "C", "C", "Ta", "Ta", "Ta", "Ta", "Ta", "Ta", "C", "C", "C", "Ta", "Ta", "Ta", "Ta", "Ta", "Ta", "C", "C", "C", "Ta", "Ta", "Ta", "Ta", "Ta", "Ta", "C", "C", "C", "Ta", "Ta", "Ta", "Ta", "Ta", "Ta", "C", "C", "C", "Ta", "Ta", "Ta", "Cu", "Cu", "Cu", "Cu", "Cu", "Cu", "Cu", "Cu", "Cu", "Cu", "Cu", "Cu", "Cu", "Cu", "Cu", "Cu", "Cu", "Cu", "Cu", "Cu", "Cu", "Cu", "Cu", "Cu", "Cu", "Cu", "Cu", "Cu", "Cu", "Cu", "Cu", "Cu", "Cu", "Cu", "Cu", "Cu", "Cu", "Cu", "Cu", "Cu", "Cu", "Cu", "Cu", "Cu", "Cu", "Cu", "Cu", "Cu"], "positions_angstrom": [[-4.653, 5.422, 5.5], [-1.55, 5.422, 5.5], [-7.756, 5.422, 5.5], [-6.204, 3.929, 5.597], [-3.102, 3.929, 5.597], [-9.307, 3.929, 5.597], [-4.653, 2.494, 6.101], [-1.55, 2.494, 6.101], [-7.756, 2.494, 6.101], [-6.205, 0.162, 7.158], [-3.102, 0.162, 7.158], [-9.308, 0.162, 7.158], [-4.653, 5.945, 7.527], [-1.551, 5.945, 7.527], [-7.756, 5.945, 7.527], [-6.205, 4.449, 7.847], [-3.102, 4.449, 7.847], [-9.308, 4.449, 7.847], [-4.654, 2.131, 8.99], [-1.551, 2.131, 8.99], [-7.757, 2.131, 8.99], [-6.206, 0.624, 9.308], [-3.103, 0.624, 9.308], [0.0, 0.624, 9.308], [-4.655, 6.415, 9.658], [-1.551, 6.421, 9.649], [-7.757, 6.418, 9.649], [-6.197, 4.12, 10.814], [-3.106, 4.134, 10.82], [-9.312, 4.121, 10.791], [-4.65, 2.626, 11.135], [-1.549, 2.622, 11.121], [-7.757, 2.628, 11.13], [-6.203, 1.106, 11.453], [-3.106, 1.1, 11.457], [-9.302, 1.106, 11.466], [-4.667, 6.12, 12.813], [-1.543, 6.124, 12.649], [-7.749, 6.094, 12.65], [-6.201, 4.619, 12.997], [-3.089, 4.652, 12.986], [-9.316, 4.66, 12.956], [-4.625, 3.125, 13.227], [-1.541, 3.156, 13.204], [-7.791, 3.173, 13.212], [-7.16, 3.19, 15.623], [-9.436, 5.123, 14.994], [-2.725, 2.802, 15.506], [-5.036, 4.52, 15.482], [-7.072, 5.962, 15.304], [-9.245, 7.826, 14.15], [-2.769, 5.331, 14.973], [-4.705, 6.953, 15.357], [-6.595, 0.846, 14.101], [-9.561, 2.53, 15.436], [-2.838, 0.756, 14.143], [-5.014, 2.007, 15.53], [-6.254, 2.199, 17.539], [-8.649, 3.504, 17.454], [-1.53, 2.056, 17.447], [-3.969, 3.414, 17.445], [-6.357, 4.699, 17.455], [-8.643, 5.934, 17.274], [-1.593, 4.642, 17.168], [-3.826, 5.827, 17.334], [-6.202, 7.117, 17.32], [-8.507, 1.037, 17.166], [-1.433, 7.113, 16.187], [-3.768, 0.949, 17.338], [-5.372, 0.977, 19.406], [-7.7, 2.193, 19.406], [-0.718, 0.977, 19.406], [-3.045, 2.193, 19.406], [-5.372, 3.409, 19.406], [-7.7, 4.625, 19.406], [-0.718, 3.409, 19.406], [-3.045, 4.625, 19.406], [-5.372, 5.841, 19.406], [-7.7, 7.056, 19.406], [-0.718, 5.841, 19.406], [-3.045, 7.056, 19.406], [-6.924, 3.409, 21.462], [-9.251, 4.625, 21.462], [-2.27, 3.409, 21.462], [-4.597, 4.625, 21.462], [-6.924, 5.841, 21.462], [-9.251, 7.056, 21.462], [-2.27, 5.841, 21.462], [-4.597, 7.056, 21.462], [-6.924, 0.977, 21.462], [-9.251, 2.193, 21.462], [-2.27, 0.977, 21.462], [-4.597, 2.193, 21.462]]}, "structure_relaxed_by_DFT": {"cell_angstrom": [[0.0, 7.295, 0.0], [-9.308, 0.0, 0.0], [0.0, 0.0, 26.962]], "elements": ["Ta", "Ta", "Ta", "C", "C", "C", "Ta", "Ta", "Ta", "Ta", "Ta", "Ta", "C", "C", "C", "Ta", "Ta", "Ta", "Ta", "Ta", "Ta", "C", "C", "C", "Ta", "Ta", "Ta", "Ta", "Ta", "Ta", "C", "C", "C", "Ta", "Ta", "Ta", "Ta", "Ta", "Ta", "C", "C", "C", "Ta", "Ta", "Ta", "Cu", "Cu", "Cu", "Cu", "Cu", "Cu", "Cu", "Cu", "Cu", "Cu", "Cu", "Cu", "Cu", "Cu", "Cu", "Cu", "Cu", "Cu", "Cu", "Cu", "Cu", "Cu", "Cu", "Cu", "Cu", "Cu", "Cu", "Cu", "Cu", "Cu", "Cu", "Cu", "Cu", "Cu", "Cu", "Cu", "Cu", "Cu", "Cu", "Cu", "Cu", "Cu", "Cu", "Cu", "Cu", "Cu", "Cu", "Cu"], "positions_angstrom": [[-4.653, 5.422, 5.5], [-1.55, 5.422, 5.5], [-7.756, 5.422, 5.5], [-6.204, 3.929, 5.597], [-3.102, 3.929, 5.597], [-9.307, 3.929, 5.597], [-4.653, 2.494, 6.101], [-1.55, 2.494, 6.101], [-7.756, 2.494, 6.101], [-6.205, 0.162, 7.158], [-3.102, 0.162, 7.158], [-9.308, 0.162, 7.158], [-4.653, 5.945, 7.527], [-1.551, 5.945, 7.527], [-7.756, 5.945, 7.527], [-6.205, 4.449, 7.847], [-3.102, 4.449, 7.847], [-9.308, 4.449, 7.847], [-4.654, 2.131, 8.99], [-1.551, 2.131, 8.99], [-7.757, 2.131, 8.99], [-6.206, 0.624, 9.308], [-3.103, 0.624, 9.308], [0.0, 0.624, 9.308], [-4.653, 6.41, 9.629], [-1.548, 6.417, 9.619], [-7.756, 6.416, 9.62], [-6.183, 4.123, 10.783], [-3.105, 4.131, 10.786], [-9.305, 4.118, 10.762], [-4.648, 2.614, 11.102], [-1.546, 2.619, 11.096], [-7.748, 2.622, 11.098], [-6.199, 1.101, 11.425], [-3.095, 1.098, 11.421], [-9.3, 1.098, 11.441], [-4.659, 6.112, 12.762], [-1.541, 6.104, 12.616], [-7.738, 6.079, 12.619], [-6.186, 4.597, 12.966], [-3.092, 4.626, 12.957], [-9.307, 4.636, 12.931], [-4.618, 3.091, 13.195], [-1.538, 3.135, 13.178], [-7.779, 3.149, 13.177], [-7.177, 3.132, 15.567], [-9.455, 5.054, 14.968], [-2.736, 2.812, 15.438], [-5.104, 4.548, 15.356], [-7.139, 5.978, 15.263], [-9.227, 7.784, 14.113], [-2.796, 5.324, 14.924], [-4.732, 6.962, 15.277], [-6.583, 0.831, 14.051], [-9.564, 2.481, 15.364], [-2.826, 0.738, 14.105], [-5.01, 2.032, 15.472], [-6.258, 2.17, 17.46], [-8.666, 3.507, 17.354], [-1.551, 2.057, 17.358], [-4.001, 3.428, 17.344], [-6.352, 4.663, 17.361], [-8.637, 5.921, 17.226], [-1.613, 4.629, 17.082], [-3.858, 5.828, 17.247], [-6.201, 7.089, 17.26], [-8.514, 1.026, 17.123], [-1.434, 7.094, 16.171], [-3.785, 0.949, 17.248], [-5.373, 0.982, 19.299], [-7.7, 2.198, 19.299], [-0.719, 0.982, 19.299], [-3.046, 2.198, 19.299], [-5.373, 3.414, 19.299], [-7.7, 4.63, 19.299], [-0.719, 3.414, 19.299], [-3.046, 4.63, 19.299], [-5.373, 5.846, 19.299], [-7.7, 7.061, 19.299], [-0.719, 5.846, 19.299], [-3.046, 7.061, 19.299], [-6.925, 3.414, 21.355], [-9.252, 4.63, 21.355], [-2.27, 3.414, 21.355], [-4.598, 4.63, 21.355], [-6.925, 5.846, 21.355], [-9.252, 7.061, 21.355], [-2.27, 5.846, 21.355], [-4.598, 7.061, 21.355], [-6.925, 0.982, 21.355], [-9.252, 2.198, 21.355], [-2.27, 0.982, 21.355], [-4.598, 2.198, 21.355]]}, "run_times": ["search of a film's placings with PET-MAD (93 atoms): 79 s on 16 vCPUs (Intel Xeon).", "r²SCAN+rVV10 relaxation of a slab, 5 runs (45 to 93 atoms): 30 to 1,023 s each on 16 vCPUs (AMD EPYC, Intel Xeon)."]}